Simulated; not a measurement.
{"formula": "In3GaO6", "space_group": "R-3", "property": "point defect", "of": {"defect": "interstitial Ga"}, "method": {"name": "HSE06 supercell at one k-point, with the atoms held where r²SCAN left them after a search in PBEsol, and corrected for its size", "program": "VASP 6.6.1, with our DFT code for the band gap and the permittivities, and pydefect 0.10.1 for the correction", "known_error": "This sort of defect wasn't checked systematically, but donors' levels deeper than 0.1 eV were 0.3 eV from measured ones on average, and anion vacancies' 0.5 eV."}, "notes": ["Charges from +3 to +1 were calculated, in a supercell of 80 atoms whose images lie 10.6 Å apart. There, at one mean-value k-point, away from Γ, VASP relaxed eight defect structures with PBEsol, and then, with r²SCAN, the best at each charge that the defect held. A relaxation stops, often at its first step in the second functional, once it is predicted to gain under 4 meV more in the first or 8 meV in the second, and that gain is counted. One that runs out of steps may have up to 50 meV left. The size correction (after Kumagai and Oba) uses a static permittivity of 10.4 to 11.8 by axis.", "Only its likeliest places were calculated, so a lower one may have been missed. Only the nearest neighbours are listed, so longer bonds may be left out.", "The remaining notes are on the crystal's structure and ground state.", "The gap of an oxide of Zn, Cd, In or tetravalent Sn in r²SCAN is often half the real one."], "caution": "Some of these results are doubtful; see the notes after them.", "structure": {"cell": {"a": 8.94, "c": 10.578}, "sites": [["In", "18f", 0.0426, 0.2667, 0.2067], ["Ga", "3a", 0, 0, 0], ["Ga", "3b", 0, 0, 0.5], ["O", "18f", 0.0241, 0.2036, 0.4026], ["O", "18f", 0.0268, 0.185, 0.883]], "relaxed_in": "r²SCAN", "starting_structure": "a calculated one from the Alexandria database"}, "values": {"host_band_gap_eV": 3.0, "stable_charges": [3, 2, 1, 0], "further_charges_may_be_stable": true, "transition_levels": [{"charges": "+3/+2", "above_valence_band_eV": 2.79, "below_conduction_band_eV": 0.21, "kind": "shallow donor"}, {"charges": "+2/+1", "above_valence_band_eV": 2.9, "below_conduction_band_eV": 0.09, "kind": "shallow donor"}, {"charges": "+1/0", "above_valence_band_eV": 2.97, "below_conduction_band_eV": 0.02, "kind": "shallow donor"}]}, "ground_state": {"method": "r²SCAN", "program": "our DFT code", "energy_above_hull_meV_per_atom": 20, "magnetic_order": "none"}, "notes_on_the_results": {"notes": ["VASP then ran HSE06 on two of the defect's structures and on the perfect cell, with the atoms held. Those are the states that were stable in r²SCAN or might become so, and the hybrid hasn't tested any other charge. The valence-band top is the perfect cell's highest level, moved by r²SCAN's step from its k-point to the true top, and the gap of 3.0 eV is HSE06's by our DFT code.", "As the Fermi level rises through the gap, the defect's charge goes from +3 to +2, then +1, then 0. (+3/+2) is shallow: no deeper state of its electron was found, and a hydrogen-like model with a calculated band mass of 0.22 free-electron masses binds it by roughly 0.21 eV. (+2/+1) is shallow: no deeper state of its electron was found, and a hydrogen-like model with a calculated band mass of 0.22 free-electron masses binds it by roughly 0.092 eV. (+1/0) is shallow: no supercell had that charge, and a hydrogen-like model with a calculated band mass of 0.22 free-electron masses binds it by roughly 0.023 eV. No negative state was found to be stable in the gap.", "Counting from the valence-band top, the study from r²SCAN's energies, in the same gap, has (+3/+2) shallow, about 0.21 eV from the conduction-band bottom by a hydrogen-like model; (+2/+1) shallow, about 0.092 eV from the conduction-band bottom by a hydrogen-like model; (+1/0) shallow, about 0.023 eV from the conduction-band bottom by a hydrogen-like model.", "At a charge of +3, it has 6 O at 1.96 to 2.08 Å.", "In HSE06 some of the charge is in a band at a charge of +2, so that state is left out.", "No run was made at a charge of 0, so a deeper state there isn't ruled out. No run was made at a negative charge, since the search stops where PBEsol shows no level of the defect's own for more electrons, so such a state isn't ruled out.", "These further numbers aren't settled. A state at a charge of +2 isn't counted, since some of the charge is in a band. If it is counted, then by HSE06's own states, at +3 and +2, (+3/+2) lies 0.07 eV inside the conduction band. The energy of so spread an electron depends on the cell. At its one k-point, the perfect crystal's lowest empty level lies 0.91 eV above the conduction-band bottom, and the electron gains up to 0.13 eV by exchange with itself.", "A shallow level's depth isn't the hybrid's own, since the model takes its mass and permittivity from the study in r²SCAN. HSE06 often makes so wide a gap too narrow, by a few tenths of an eV or, in the widest, by over 2 eV, so levels may lie further from one edge or both than is given, and one just inside the true gap may be missed."]}, "run_times": {"this_property": ["Our DFT code, r²SCAN single point (20 atoms, 54 k-points): 14 s on 4 vCPUs (Intel Xeon).", "Our DFT code, HSE06 single point with band energies (20 atoms, 54 k-points, bands at 2 k-points): 84 s on 16 vCPUs (AMD EPYC).", "Our DFT code, r²SCAN single point with band energies (20 atoms, 81 k-points, bands at 4 k-points): 14 s on 4 vCPUs (AMD EPYC).", "Our DFT code, r²SCAN DFPT Γ-point phonons, permittivity and Born charges with their ground state (20 atoms, 54 k-points, further k-points of its own for the field's response): 79 s on 16 vCPUs (AMD EPYC).", "pydefect, finite-size charge corrections, 13 runs: 2 to 3 s each on 4 vCPUs, summing to 29 s.", "Its runs, timed or not, include those on the perfect crystal, and the semilocal search for the defect's structures."]}}